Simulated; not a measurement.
{"formula": "Al8C3N4", "space_group": "R-3m", "property": "Seebeck coefficient against doping and temperature", "of": {"carriers": "electrons"}, "method": {"name": "Boltzmann equation at a constant relaxation time, on r²SCAN's bands with spin–orbit coupling", "program": "The DFT code and BoltzTraP2 26.3.1", "known_error": "In our tests on six undoped semimetals at 300 K, it had the wrong sign in four, and missed the measured coefficients by 9 to 177 μV/K. In later tests with the DFT code on ScAs and WSi₂, whose bands overlap by over 1 eV, it had the right signs, and missed their small coefficients by up to 7 μV/K. Our only test on a doped crystal whose bands overlap by over 0.1 eV in r²SCAN was Cu₃SbSe₄, which is really a semiconductor, and there it missed measured coefficients by up to 340 μV/K. Our checks add no k-points between the lines that a note describes, so a value can occasionally be off by several times what they show, above all where many bands cross near an edge, as in a supercell."}, "notes": ["Each mass is that of one parabolic band with as many electrons and the same conductivity or Seebeck coefficient. Those are of the electrons alone, and count the undoped crystal's own among them.", "While one sign of carrier conducts, the coefficient depends on how the relaxation time changes with energy, and not on its length. The second set of values has scattering in proportion to the density of states, which in doped crystals missed measurements by more, nearly always falling short, and sometimes had the wrong sign. Among undoped semimetals it had the measured sign in CoSi, NbP, NbAs, TaAs and ScAs, but on r²SCAN's bands not in Fe₂VAl.", "Doping only moves the Fermi level in the static crystal's bands, which is crude at 10²¹ per cm³. Phonon drag and polarons are left out, and whether the crystal can be so doped or so heated isn't calculated."], "caution": "Some of these results are doubtful; see the notes after them.", "values": {"net_doping_per_cm3": [1e+18, 1e+19, 1e+20, 1e+21], "seebeck_coefficient_microvolt_per_K": {"300 K": [0, 0, 0, 0], "600 K": [-1, -1, -1, -3], "900 K": [-3, -3, -3, -7]}, "seebeck_coefficient_with_scattering_by_density_of_states_microvolt_per_K": {"300 K": [0, 0, 0, -15], "600 K": [-12, -12, -14, -49], "900 K": [-33, -33, -36, -59]}, "seebeck_coefficient_by_axis_microvolt_per_K": {"a": {"300 K": [0, 0, 0, 0], "600 K": [-1, -1, -1, -3], "900 K": [-3, -3, -3, -7]}, "c": {"300 K": [10, 10, 10, 12], "600 K": [19, 19, 20, 22], "900 K": [26, 26, 26, 29]}}, "conductivity_over_relaxation_time_1e18_per_ohm_m_s": {"300 K": [77, 77, 77, 77], "600 K": [77, 77, 77, 77], "900 K": [77, 77, 77, 78]}, "conductivity_over_relaxation_time_by_axis_1e18_per_ohm_m_s": {"a": {"300 K": [120, 120, 120, 110], "600 K": [110, 110, 120, 120], "900 K": [120, 120, 120, 120]}, "c": {"300 K": [0.043, 0.043, 0.042, 0.036], "600 K": [0.043, 0.043, 0.042, 0.036], "900 K": [0.043, 0.043, 0.042, 0.036]}}, "undoped_seebeck_coefficient_microvolt_per_K": {"300 K": 0, "600 K": -1, "900 K": -3}, "undoped_seebeck_coefficient_with_scattering_by_density_of_states_microvolt_per_K": {"300 K": 0, "600 K": -12, "900 K": -33}, "undoped_seebeck_coefficient_by_axis_microvolt_per_K": {"a": {"300 K": 0, "600 K": -1, "900 K": -3}, "c": {"300 K": 10, "600 K": 19, "900 K": 26}}, "undoped_conductivity_over_relaxation_time_1e18_per_ohm_m_s": {"300 K": 77, "600 K": 77, "900 K": 77}, "undoped_conductivity_over_relaxation_time_by_axis_1e18_per_ohm_m_s": {"a": {"300 K": 120, "600 K": 110, "900 K": 120}, "c": {"300 K": 0.043, "600 K": 0.043, "900 K": 0.043}}, "undoped_carriers_of_each_sign_per_cm3": {"300 K": 1.2e+21, "600 K": 1.2e+21, "900 K": 1.2e+21}, "fermi_level_above_the_conduction_band_bottom_eV": {"300 K": [0.48, 0.49, 0.5, 0.6], "600 K": [0.48, 0.49, 0.5, 0.61], "900 K": [0.49, 0.49, 0.5, 0.62]}, "conductivity_mass_in_electron_masses": {"300 K": [0.59, 0.59, 0.59, 0.63], "600 K": [0.59, 0.59, 0.6, 0.64], "900 K": [0.6, 0.6, 0.61, 0.65]}, "seebeck_mass_in_electron_masses": {"300 K": [0.48, 0.48, 0.48, 0.44], "600 K": [0.49, 0.49, 0.48, 0.44], "900 K": [0.49, 0.49, 0.49, 0.45]}, "highest_power_factor_over_relaxation_time_1e10_W_per_m_K2_s": {"300 K": null, "600 K": 0.06, "900 K": 0.37}, "doping_at_that_power_factor_per_cm3": {"300 K": null, "600 K": 1e+21, "900 K": 1e+21}, "seebeck_coefficient_at_that_power_factor_microvolt_per_K": {"300 K": null, "600 K": -3, "900 K": -7}, "overlap_of_these_bands_eV": 0.69}, "structure": {"cell": {"a": 3.213, "c": 55.348}, "sites": [["Al", "6c", 0, 0, 0.0627], ["Al", "6c", 0, 0, 0.1501], ["Al", "6c", 0, 0, 0.2252], ["Al", "6c", 0, 0, 0.3158], ["C", "3a", 0, 0, 0], ["C", "6c", 0, 0, 0.1901], ["N", "6c", 0, 0, 0.0958], ["N", "6c", 0, 0, 0.2826]], "relaxed_in": "r²SCAN", "starting_structure": "a measured one from the Crystallography Open Database"}, "ground_state": {"method": "r²SCAN", "program": "dft", "energy_above_hull_meV_per_atom": 116, "magnetic_order": "none"}, "notes_on_the_results": {"notes": ["The undoped crystal's own electrons and holes change the coefficient by 10 μV/K or more up to 10²¹ per cm³ at 300 K, up to 10²¹ at 600 K and up to 10²¹ at 900 K, and the second set's often at heavier doping and lower temperature too. Those values hang on the overlap, and on giving electrons and holes the same relaxation time. r²SCAN can close a real gap. HSE06 gives these bands no gap.", "The bands have an overlap of 0.69 eV, against an overlap of 0.73 eV without spin–orbit coupling. A narrow gap or an overlap can change much with the method, and these results with it.", "The sums count the calculated bands' states within 1.2 eV of the band edges, with BoltzTraP2's limit on the Fermi function's argument (fd._FD_XMAX) set to 60. For the second set, our script finds the mean squared velocity at each energy in bins of 0.005 meV, on up to eight randomly shifted k-meshes.", "BoltzTraP2 interpolated the bands from 2,317 k-points that symmetry leaves distinct, and misses further points in and around the overlap by about 1 meV. The crystal's lattice planes lie up to 18.4 Å apart, so each k-point near a band edge was put on a line of 16 across the zone, at right angles to those planes. As a check, the sums were repeated with lines of half as many, and with a Fourier series that is smoother from one line to the next, and on a coarser mesh of the interpolated bands, each time with other random shifts. That changes the given tables of Seebeck coefficients and conductivities by 3% or less, with a coefficient's size taken as at least 86 μV/K and at most 500. Any that it changes by over 5%, or doesn't give, is null, as is an axis's coefficient wherever its conductivity is. So is any mass or power factor that rests on one, or itself changes by over 10%, or whose best doping isn't settled.", "If the real crystal has a gap, even HSE06 may leave it too narrow or closed, since the structure was relaxed without one, which can move the bonds that set it.", "The undoped values hang on the overlap, and the coefficient above all on the assumption that electrons and holes have the same relaxation time.", "The values without an axis are for grains of all orientations side by side. It can conduct under 5% as well along c as it does at best, so the coefficient there is of little use, and a few carriers of the other sign can set it.", "The highest power factor is sought among the dopings of 10¹⁷ to 10²¹ per cm³ that give the coefficient the carriers' own sign, and leave the Fermi level within 0.5 eV of the overlap. At 600 and 900 K it is still rising at one of those limits. At 600 and 900 K its coefficient is under 100 μV/K in size, so the carriers' own conduction of heat would leave a poor thermoelectric."]}, "run_times": {"this_property": ["r²SCAN+SOC single point with band energies, 11 runs (15 atoms, 338 k-points): from 9 s (bands at 33 k-points) to 68 s (bands at 236 k-points) on 16 vCPUs, summing to 6.1 min.", "BoltzTraP2, band interpolation and Boltzmann transport, 4 runs (15 atoms, 6 bands): from 15 s (1,169 irreducible k-points) to 2.0 min (2,317 irreducible k-points) on 4 vCPUs (AMD EPYC), summing to 5.6 min.", "Together these used 2.0 vCPU-hours."]}}